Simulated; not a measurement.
{"formula": "MgGeO3", "space_group": "Cmcm", "property": "point defect", "of": {"defect": "Ge on Mg's site"}, "method": {"name": "r²SCAN supercell at one k-point, searched from several starting structures in PBEsol, relaxed in VASP, given its energies by single points in our DFT code, corrected for its size, and set against HSE06's band edges", "program": "VASP 6.6.1 for the supercells' structures, with our DFT code for their energies, our DFT code for the band edges and the permittivity, and pydefect 0.10.1 for the correction", "known_error": "This sort of defect wasn't checked systematically, but donors' levels deeper than 0.1 eV were 0.4 eV from measured ones on average, and anion vacancies' 0.6 eV; formation energies were 0.5 eV off for Schottky and Frenkel pairs, nearly all in halides, and a like calculation of neutral oxygen vacancies was 0.8 eV off. All those tests but the oxygen vacancies' had VASP's energies for the supercells, and not our DFT code's. The cells weren't relaxed again in our DFT code, which would usually change the energies only slightly. A capture's relaxation and emission peak are more sensitive to that."}, "notes": ["Charges from +2 to 0 were calculated, in a supercell of 120 atoms whose images lie 10.9 Å apart. There, at one mean-value k-point, away from Γ, VASP relaxed twelve defect structures with PBEsol, and then, with r²SCAN, the best at each charge that the defect held. A relaxation stops, often at its first step in the second functional, once it is predicted to gain under 4 meV more in the first or 8 meV in the second, and that gain is counted. One that runs out of steps may have up to 50 meV left. The size correction (after Kumagai and Oba) uses a static permittivity of 11 to 36 by axis.", "The remaining notes are on the crystal's structure and ground state.", "The gap in r²SCAN is typically 20 to 30% too narrow, by our tests."], "caution": "Some of these results are doubtful; see the notes after them.", "values": {"host_band_gap_eV": 4.73, "stable_charges": [2, 0], "further_charges_may_be_stable": true, "transition_levels": [{"charges": "+2/0", "above_valence_band_eV": 2.96, "below_conduction_band_eV": 1.77}], "formation_energy_with_fermi_level_at_valence_band_top_eV": {"+2": -4.34, "+1": -1.33, "0": 1.59}, "formation_energy_with_fermi_level_in_mid_gap_eV": 0.39, "growth_for_these_energies": {"favours_the_defect": "most", "chemical_potentials_from_elements_at_0_K_eV": {"Ge": 0.0, "Mg": -3.53}, "in_equilibrium_with": ["the phases into which the crystal would decompose, in its place", "elemental Ge", "solid GeO₂ from the Materials Project", "solid Mg₂GeO₄ from the Materials Project"]}, "opposite_growth": {"chemical_potentials_from_elements_at_0_K_eV": {"Ge": -3.25, "Mg": -5.16}, "in_equilibrium_with": ["the phases into which the crystal would decompose, in its place", "O₂ gas at 1000 K and 1 bar", "solid GeO₂ from the Materials Project", "solid Mg₂GeO₄ from the Materials Project"], "adds_to_formation_energy_eV": 1.63}, "capture_of_a_carrier": {"charge_before": 0, "captures": "hole", "zero_phonon_line_eV": 2.92, "relaxation_energy_eV": 1.12, "mean_phonon_energy_meV": 70, "huang_rhys_factor": 16.0, "classical_barrier_to_nonradiative_capture_eV": 0.72, "emission_peak_if_radiative_eV": 1.8, "emission_width_at_300_K_eV": 0.7}}, "structure": {"cell": {"a": 2.809, "b": 9.342, "c": 6.931}, "sites": [["Mg", "4c", 0, 0.26, 0.25], ["Ge", "4a", 0, 0, 0], ["O", "4c", 0, 0.9169, 0.25], ["O", "8f", 0, 0.3691, 0.5599]], "relaxed_in": "r²SCAN", "starting_structure": "a calculated one from the Materials Project"}, "ground_state": {"method": "r²SCAN", "program": "our DFT code", "energy_above_hull_meV_per_atom": 140, "magnetic_order": "none"}, "notes_on_the_results": {"notes": ["Aligned by the mean electrostatic potential, HSE06's valence-band top lies 0.85 eV below r²SCAN's, and its conduction-band bottom 0.23 eV above r²SCAN's, whose gap is 3.65 eV with the supercell's settings. Unless it is said below, a deep level stays put while those edges move, so its depth changes by that edge's shift.", "The formation energies and levels are from single points in our DFT code with r²SCAN, at the same k-point, on the structures that VASP relaxed: the perfect cell's and the defect's at charges of +2, +1 and 0. The elements' energies are our DFT code's too, as the chemical potentials are. The structures, the spins, the orbitals that decide which states count and the relaxation that follows a capture are VASP's. So are r²SCAN's own gap and band edges above, and the energy by which the perfect crystal traps a carrier, which therefore compares only roughly with the energies here.", "The level (+2/0) takes more than one electron at once, but there the charge +1 lies 0.05 eV higher, so near that a negative U isn't shown.", "At a charge of +2, it has 5 O at 1.86 to 1.89 Å, where Mg had 8 O at 2.03 to 2.38 Å (of which 3 O are now 2.74 to 2.92 Å away), and lies 0.6 Å off the site. At a charge of 0, it has 8 O at 1.99 to 2.46 Å, where Mg had 8 O at 2.03 to 2.38 Å.", "These energies put the crystal 132 meV per atom above its competing phases of other formulas, so it is taken as level with them, which narrows the chemical potentials' range or fixes them.", "At a charge of 0 the defect can capture a hole from the valence-band top, which frees 2.92 eV. The atoms then move, by 3.2 amu^½ Å in mass-weighted distance, and give 1.12 eV to phonons, so the emission peaks at 1.80 eV. Of that relaxation, 0.41 eV is the correction for the cell's size, mostly for the ions' polarisation beyond it. The motion and its forces are only those within the cell. By the forces that set off that motion, the phonons' mean energy is 70 meV, and so the Huang–Rhys factor is 16. That makes the band 0.66 eV wide at half its height in the cold, and 0.70 eV at 300 K. The two states' parabolas cross 0.72 eV up, which is the classical barrier to capture without light. Any error in HSE06's gap passes into these energies. This capture is at the level (+1/0), 2.92 eV above the valence-band top and 1.81 eV below the conduction-band bottom. That isn't among the levels above, since the state at a charge of +1 misses being stable by 0.05 eV where it comes nearest. In that state, with one unpaired electron and 46% of the atoms' spin on one Ge, it has 5 O at 1.89 to 2.22 Å, where Mg had 8 O at 2.03 to 2.38 Å (of which 3 O are now 2.62 Å away), and lies 0.4 Å off the site. Stiff modes rule the phonons' mean energy, so the Huang–Rhys factor is a lower bound. The hole is taken from its band's edge, though by this method it first traps itself in this crystal, by 0.98 eV, which would lower the zero-phonon line by as much. In our tests in GaN, this method's emission peaks were 0.15 to 0.9 eV too low.", "No run was made at a negative charge, since the search stops where PBEsol shows no level of the defect's own for more electrons, so such a state isn't ruled out.", "O₂ is taken as no richer than at 1000 K and 1 bar, and all else is at 0 K. With the Fermi level less than 2.17 eV above the valence-band top its energy is below zero, so it would form until it had pushed the Fermi level back. No growth is in equilibrium with so unstable a crystal. Its own atoms' chemical potentials are on average 0.13 eV higher than those that are used, and one element's may be many times that, which would shift the formation energies, but not the levels.", "Only the nearest neighbours are listed, so longer bonds may be left out. HSE06 often makes so wide a gap too narrow, by a few tenths of an eV or, in the widest, by over 2 eV, so levels may lie further from one edge or both than is given, and one just inside the true gap may be missed. The edges' error also passes into the formation energies of charged states, and of those with a shallow or localised carrier.", "The remaining notes are on the crystal's structure and ground state.", "The crystal lies 140 meV per atom above another structure of this formula, a measured one (COD 9000963) in space group C2/c."]}, "run_times": {"this_property": ["Our DFT code, r²SCAN single point, 5 runs: from 8 s (10 atoms, 120 k-points) to 2.7 min (120 atoms, 1 k-point, spin-polarised, charged cell) on 4 vCPUs, summing to 5.0 min.", "Our DFT code, HSE06 single point with band energies (10 atoms, 81 k-points, bands at 4 k-points): 24 s on 16 vCPUs (AMD EPYC).", "Our DFT code, r²SCAN single point with band energies (10 atoms, 300 k-points, bands at 4 k-points): 18 s on 4 vCPUs (AMD EPYC).", "Our DFT code, r²SCAN DFPT Γ-point phonons, permittivity and Born charges with their ground state (10 atoms, 120 k-points, further k-points of its own for the field's response): 12 s on 16 vCPUs (AMD EPYC).", "pydefect, finite-size charge corrections, 11 runs: 2 to 3 s each on 4 vCPUs (AMD EPYC), summing to 26 s.", "Its runs, timed or not, include those on the perfect crystal, and any on an element, but not those behind its hull of competing phases."]}}